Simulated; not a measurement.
{"formula": "SiS2", "space_group": "C2", "property": "spin–orbit splittings at the band edges", "method": {"name": "r²SCAN with spin–orbit coupling", "program": "dft", "known_error": "In our tests on 11 semiconductors with no atom heavier than tellurium, r²SCAN's split-off energies were typically 5% under the measured ones (in Carrier and Wei, arXiv:cond-mat/0403409), while its gaps are usually too narrow, and its spin splittings have had only one test against measurement (Sakano et al., arXiv:1205.3005)."}, "notes": ["The bands, and so the gap, were made self-consistent with spin–orbit coupling, with no atom moved.", "Coordinates of k are in the reciprocal axes of the conventional cell.", "The remaining notes are on the crystal's structure and ground state.", "The crystal lies 75 meV per atom above another structure of this formula, one from the Materials Project in space group P2_1/c, whose strongest bonds, judged by their lengths, form layers.", "The gap in r²SCAN+rVV10 is typically 20 to 30% too narrow, by our tests."], "caution": "The crystal's structure or ground state is in some doubt; see the notes after the results.", "structure": {"cell": {"a": 10.353, "b": 7.689, "c": 8.401, "beta": 114.53}, "sites": [["Si", "4c", 0.071, 0, 0.2212], ["Si", "4c", 0.1661, 0.1691, 0.6226], ["S", "2a", 0, 0.1732, 0], ["S", "2b", 0, 0.3509, 0.5], ["S", "4c", 0.1559, 0.7672, 0.1556], ["S", "4c", 0.109, 0.9381, 0.7242], ["S", "4c", 0.2534, 0.6101, 0.5662]], "relaxed_in": "r²SCAN+rVV10", "starting_structure": "a calculated one from the Open Quantum Materials Database"}, "values": {"r²SCAN_gap_without_the_coupling_eV": 3.06, "r²SCAN_gap_with_the_coupling_eV": 3.05, "valence_top_at": "Γ", "conduction_bottom_at": "near k = (0.02, 0.71, −0.02)", "valence_spin_splitting_meV": 0, "valence_spin_splitting_coefficient_α_eV_Å": "under 0.05", "conduction_spin_splitting_meV": 7}, "ground_state": {"method": "r²SCAN+rVV10", "program": "dft", "energy_above_hull_meV_per_atom": 75, "magnetic_order": "none"}, "notes_on_the_results": {"notes": ["Without the coupling, neither edge is a threefold level that lies clear of the other bands, so no split-off energy is given.", "Spins at the valence edge: the band's two branches lie within 1 meV of each other. Near Γ they have no splitting that is linear in k, or one with a coefficient under 0.05 eV Å. The fit gives about 0.042, which is too small to be resolved here.", "Spins at the conduction edge: the band's two branches lie 7.5 meV apart. The edge is a valley away from the k-points at which time reversal makes them meet, so it has no linear coefficient.", "The remaining notes are on the crystal's structure and ground state.", "The crystal's relaxation moved far from the starting structure.", "Another structure of this formula, a measured one (COD 1010272) in space group Ibam, whose strongest bonds, judged by their lengths, form chains, lies 69 meV per atom below the crystal."]}, "run_times": {"this_property": ["r²SCAN single point, 2 runs (12 atoms): 4 s (36 k-points) and 18 s (144 k-points) on 4 vCPUs.", "r²SCAN single point with band energies (12 atoms, 36 k-points, bands at 87 k-points): 7 s on 16 vCPUs (AMD EPYC).", "r²SCAN single point with band energies (12 atoms, 36 k-points, bands at 34 k-points): 16 s on 4 vCPUs (Intel Xeon).", "r²SCAN+SOC single point with band energies (12 atoms, 36 k-points, with a search for the band edges over many further k-points): 23 s on 16 vCPUs (AMD EPYC).", "Together these used 11 vCPU-minutes."]}}